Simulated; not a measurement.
{"subject": "Diffusion of one Co adatom at an A step (with a square microfacet) of Ni(111)", "series": ["Adatoms at an A step (with a square microfacet) of Ni(111), in which the adatom changes", "Co adatoms at an A step (with a square microfacet) of metals' close-packed faces, in which the substrate's metal changes"], "substrate": "The cell has Ni₈₀ and one adatom, in 10.05 × 10.36 Å at 90°, and is 24.1 Å high. It was cut from the fcc crystal (a = 3.554 Å in RPBE), with close-packed rows along x, and its lowest 40 atoms are held. The slab is the vicinal (3 2 2) face, whose straight steps have no kinks and lie only four or five rows apart. In RPBE the slab's moments of over 0.3 μB are all parallel. The clean slab was relaxed in each semilocal method, also from one random shake, which found nothing lower by over 0.02 eV. No other reconstruction was tried, whatever the real face does.", "method": {"RPBE": "Plane-wave PAW in the DFT code, with a cutoff of 420 eV (the middle of a smooth one), 3 × 3 k-points centred on Γ, Gaussian smearing of 0.15 eV extrapolated to zero, and a dipole correction. Spin is collinear, with a free moment. Each site and saddle is converged to 0.03 eV/Å on DFT's own forces, and each saddle's DFT curvature along its path is negative or nearly zero, unless a doubt says otherwise. Forces had an SCF tolerance of 1e-6 eV an atom, which is looser than the default. Each energy had the default, and the program's search for lower electronic states. In a magnetic slab that search keeps the order of the slab's moments.", "r²SCAN+rVV10": "Converged in the same way at its own lattice constant (-2.5%), with a cutoff of 510 eV. Its points began at RPBE's, and it had no search of its own for other sites or paths.", "search": "The learned potential PET-OMat-S v1.0.0, corrected to this case's 36 RPBE points, proposed the structures. From 17 unlike places it found 6 sites and traced 3 paths between sites, and 3 exchanges with one surface atom, of which DFT followed the lowest if it came within about 0.6 eV of the hops. Every energy here is DFT's, but which sites a saddle joins, and the stability of each point in other directions, rest on that corrected potential.", "left_out": "The energies have no zero-point or thermal part, and no spin–orbit coupling. The cell is neutral, and the surface has no defects but those named."}, "known_errors": ["Against 5 measured barriers along steps, r²SCAN+rVV10's median error is 35% (0.27 eV), and against 10 measured Ehrlich–Schwoebel barriers it is 0.15 eV (120% of their mean size), with 0.68 eV the worst. PBEsol's are 39% and 136%, and RPBE's 30% and 98%. Always guessing the median measured value would err by 18% and 0.05 eV (44%), so both miss our marks. It was noticed afterwards that one measured descent probably counts from a trap at the step's brink. Counted so, r²SCAN+rVV10's median error falls to 0.10 eV (85%), which still misses. Real steps have kinks, at which descent can be easier. On flat faces, mostly of metals, r²SCAN+rVV10's barriers have a median error of 26% against 87 measurements, which misses our mark of 20%.", "Against 26 measured adsorption energies of metal atoms, nearly all on metals, r²SCAN+rVV10's median error is 26% (0.53 eV; always guessing the measured median gives 15%), and it binds too strongly in 21. That misses our mark of 10%.", "A harder search from other starts, begun on another potential, was made for 7 random cases of this sort (1 slower one had not ended, and may do worse). It changed none of 27 barriers by over 0.03 eV, and 1 more had a value in only one of the searches. Rearranged structures are only met by chance, and it met one over 0.1 eV below the usual search's lowest in none of those cases.", "In 4 random cases at steps, one more layer with a finer k-mesh and more vacuum changed barriers by a mean of 0.02 eV (4% of their mean size) and at most 0.05 eV, and adsorption energies by a mean of 0.01 eV (1% or less of their mean size) and at most 0.01 eV. It changed one case's Ehrlich–Schwoebel barriers by more, from +0.09 to -0.06 eV by a hop, and from -0.07 to -0.16 by exchange. Wider terraces weren't tried. "], "meanings": "An adsorption energy is from the clean slab and the free atom, and is negative where the atom binds. The terrace's hop runs along the step, between the first and second rows behind the edge's own. A barrier for descending counts from the lowest site at the brink, or from the terrace's if the brink has none. An Ehrlich–Schwoebel barrier is the descent's saddle less that of the terrace's hop. In an exchange the adatom takes the place of an atom of the edge, and pushes it out to the step's foot. Exchange on the terrace and along the foot isn't covered, though on some (100) faces it is the terrace's easier move.", "energies_eV": {"barrier for hopping on the terrace": {"RPBE": 0.095, "r²SCAN+rVV10": 0.068}, "barrier for hopping along the step's foot": {"RPBE": 0.46, "r²SCAN+rVV10": 0.435}, "barrier for descending by a hop": {"RPBE": 0.555, "r²SCAN+rVV10": 0.562}, "Ehrlich–Schwoebel barrier, by a hop": {"RPBE": 0.461, "r²SCAN+rVV10": 0.616}, "barrier for descending by exchange": {"RPBE": 0.32, "r²SCAN+rVV10": 0.395}, "Ehrlich–Schwoebel barrier, by exchange": {"RPBE": 0.226, "r²SCAN+rVV10": 0.449}, "energy at the step's foot, from the terrace": {"RPBE": -0.871, "r²SCAN+rVV10": -0.965}, "adsorption energy at the step's foot": {"RPBE": -3.906, "r²SCAN+rVV10": -4.55}}, "rates_per_second": {"about": "At 25, 100, 250 and 400 °C, for crossing one copy of that saddle from the site that its barrier counts from, by transition-state theory with no tunnelling or recrossing. Every method takes RPBE's prefactors, which treat the adatom alone, on a held slab, as a quantum harmonic oscillator. The prefactors haven't been checked against measurements, and an error of 0.1 eV in a barrier changes a rate 49-fold at 25 °C and 5.6-fold at 400 °C.", "hopping on the terrace": {"prefactor": "2.5e12, 2.4e12, 2.4e12, 2.4e12 (from vibrations of 3.0, 3.2 and 5.9 THz at the site, and 4.1 and 5.6 THz across the saddle)", "RPBE": "6.1e10, 1.3e11, 3.0e11, 4.7e11", "r²SCAN+rVV10": "1.7e11, 3.0e11, 5.4e11, 7.6e11"}, "hopping along the step's foot": {"prefactor": "5.2e12, 5.1e12, 5.1e12, 5.1e12 (from vibrations of 4.1, 4.4 and 5.8 THz at the site, and 3.5 and 5.9 THz across the saddle)", "RPBE": "8.6e4, 3.1e6, 1.9e8, 1.8e9", "r²SCAN+rVV10": "2.3e5, 6.8e6, 3.3e8, 2.8e9"}, "descending by a hop": {"prefactor": "2.7e12, 2.7e12, 2.6e12, 2.6e12 (from vibrations of 3.0, 3.4 and 6.1 THz at the site, and 3.9 and 6.0 THz across the saddle)", "RPBE": "1.1e3, 8.5e4, 1.2e7, 1.8e8", "r²SCAN+rVV10": "8.4e2, 6.8e4, 1.0e7, 1.6e8"}, "descending by exchange": {"prefactor": "2.5e12, 2.4e12, 2.4e12, 2.4e12 (assumed to be that for hopping on the terrace, so these rates may be tenfold off or more)", "RPBE": "9.6e6, 1.2e8, 2.0e9, 9.8e9", "r²SCAN+rVV10": "5.2e5, 1.1e7, 3.8e8, 2.7e9"}}, "sites_and_saddles_in_RPBE": {"terrace site": {"nearest_neighbours_A": "3 Ni at 2.29", "distance_beyond_the_edge's_row_A": -2.79, "height_over_the_edge's_row_A": 1.81, "most_displaced_atom_of_the_slab": "Ni, by 0.06 Å", "adatom's_Bader_charge_e": 0.19, "adatom's_Hirshfeld_moment_muB_along_the_top_layer's": 2.22, "change_in_the_work_function_eV": -0.41, "atoms_around_the_adatom_A": "Co 0.00 0.00 0.00; Ni -1.31 -1.05 -1.56; Ni 1.31 -1.05 -1.56; Ni 0.00 1.13 -1.99; Ni 0.00 -3.08 -1.20; Ni -2.52 1.09 -1.98; Ni 2.52 1.09 -1.98; Ni 0.00 -0.74 -3.72; Ni -2.53 -3.12 -1.22; Ni 2.53 -3.12 -1.22"}, "saddle on the terrace": {"energy_over_the_terrace_site_eV": 0.095, "nearest_neighbours_A": "2 Ni at 2.23, 1 Ni at 2.64", "distance_beyond_the_edge's_row_A": -3.2, "height_over_the_edge's_row_A": 1.8, "most_displaced_atom_of_the_slab": "Ni, by 0.13 Å", "adatom's_Bader_charge_e": 0.19, "adatom's_Hirshfeld_moment_muB_along_the_top_layer's": 2.24, "change_in_the_work_function_eV": -0.4, "adatom's_rough_share_of_the_motion_along_the_path": 0.9, "atoms_around_the_adatom_A": "Co 0.00 0.00 0.00; Ni 0.73 0.77 -1.96; Ni -0.64 -1.52 -1.50; Ni -1.79 0.68 -1.82; Ni 1.89 -1.37 -1.41; Ni -0.57 2.84 -2.33; Ni -3.11 -1.43 -1.48; Ni 0.68 -3.52 -1.12; Ni 3.21 0.71 -1.91; Ni 0.68 -1.13 -3.63; Ni -1.87 -3.55 -1.13; Ni 1.96 2.84 -2.35"}, "site at the brink": {"energy_over_the_terrace_site_eV": 0.0, "nearest_neighbours_A": "1 Ni at 2.26, 2 Ni at 2.29", "distance_beyond_the_edge's_row_A": -0.7, "height_over_the_edge's_row_A": 1.78, "most_displaced_atom_of_the_slab": "Ni, by 0.06 Å", "adatom's_Bader_charge_e": 0.14, "adatom's_Hirshfeld_moment_muB_along_the_top_layer's": 2.2, "change_in_the_work_function_eV": -0.38, "atoms_around_the_adatom_A": "Co 0.00 0.00 0.00; Ni 0.00 1.09 -1.98; Ni -1.28 -1.08 -1.57; Ni 1.29 -1.07 -1.56; Ni -2.50 1.04 -1.94; Ni 2.51 1.04 -1.94; Ni 0.00 -0.85 -3.67; Ni -1.26 3.16 -2.39; Ni 1.27 3.16 -2.39"}, "saddle of the descent by a hop": {"energy_over_the_terrace_site_eV": 0.556, "nearest_neighbours_A": "2 Ni at 2.22", "distance_beyond_the_edge's_row_A": 0.98, "height_over_the_edge's_row_A": 1.53, "most_displaced_atom_of_the_slab": "Ni, by 0.07 Å", "adatom's_Bader_charge_e": 0.16, "adatom's_Hirshfeld_moment_muB_along_the_top_layer's": 2.27, "change_in_the_work_function_eV": -0.38, "adatom's_rough_share_of_the_motion_along_the_path": 0.95, "atoms_around_the_adatom_A": "Co 0.00 0.00 0.00; Ni -1.32 0.64 -1.67; Ni 1.32 0.64 -1.67; Ni 0.00 2.71 -2.04; Ni -1.26 -1.28 -3.24; Ni 1.26 -1.28 -3.24; Ni 0.00 0.85 -3.76; Ni -3.77 0.67 -1.69; Ni 3.78 0.67 -1.70"}, "saddle of the descent by exchange": {"energy_over_the_terrace_site_eV": 0.321, "nearest_neighbours_A": "1 Ni at 2.21, 1 Ni at 2.28, 1 Ni at 2.36, 1 Ni at 2.50", "distance_beyond_the_edge's_row_A": -0.57, "height_over_the_edge's_row_A": 1.17, "most_displaced_atom_of_the_slab": "Ni, by 1.25 Å, with its neighbours 1 Co at 2.21, 1 Ni at 2.23, 1 Ni at 2.34, 1 Ni at 2.57 Å", "adatom's_Bader_charge_e": 0.13, "adatom's_Hirshfeld_moment_muB_along_the_top_layer's": 2.15, "change_in_the_work_function_eV": -0.17, "adatom's_rough_share_of_the_motion_along_the_path": 0.38, "atoms_around_the_adatom_A": "Co 0.00 0.00 0.00; Ni -0.76 -1.88 -0.89; Ni 1.10 1.38 -1.44; Ni -1.43 1.30 -1.36; Ni 2.18 -0.76 -0.96; Ni -2.80 -0.74 -0.95; Ni 1.06 -0.60 -3.06; Ni -1.41 -0.61 -3.02; Ni -0.18 1.56 -3.53; Ni -0.18 3.42 -1.82; Ni -0.09 -2.82 -2.80; Ni 3.57 1.29 -1.40"}, "site at the step's foot": {"energy_over_the_terrace_site_eV": -0.871, "nearest_neighbours_A": "2 Ni at 2.33, 2 Ni at 2.41, 1 Ni at 2.46", "distance_beyond_the_edge's_row_A": 2.11, "height_over_the_edge's_row_A": -0.07, "most_displaced_atom_of_the_slab": "Ni, by 0.07 Å", "adatom's_Bader_charge_e": 0.17, "adatom's_Hirshfeld_moment_muB_along_the_top_layer's": 2.12, "change_in_the_work_function_eV": -0.13, "atoms_around_the_adatom_A": "Co 0.00 0.00 0.00; Ni 1.30 0.14 -1.93; Ni -1.30 0.14 -1.93; Ni 1.26 2.03 -0.32; Ni -1.26 2.03 -0.32; Ni 0.00 -1.96 -1.49; Ni 0.00 2.29 -2.41; Ni 2.52 -1.98 -1.54; Ni -2.52 -1.98 -1.54; Ni 0.00 0.47 -4.12; Ni 2.52 2.29 -2.41; Ni -2.52 2.29 -2.41; Ni 0.00 4.14 -0.71"}, "saddle along the step's foot": {"energy_over_the_terrace_site_eV": -0.411, "nearest_neighbours_A": "1 Ni at 2.23, 3 Ni at 2.45", "distance_beyond_the_edge's_row_A": 2.61, "height_over_the_edge's_row_A": -0.14, "most_displaced_atom_of_the_slab": "Ni, by 0.19 Å", "adatom's_Bader_charge_e": 0.21, "adatom's_Hirshfeld_moment_muB_along_the_top_layer's": 2.16, "change_in_the_work_function_eV": -0.17, "adatom's_rough_share_of_the_motion_along_the_path": 0.91, "atoms_around_the_adatom_A": "Co 0.00 0.00 0.00; Ni 0.00 0.68 -2.13; Ni 1.25 -1.46 -1.51; Ni -1.25 -1.46 -1.51; Ni 0.00 2.42 -0.38; Ni 2.51 0.64 -1.92; Ni -2.51 0.64 -1.92; Ni 2.51 2.55 -0.36; Ni -2.51 2.55 -0.36; Ni 0.00 -3.62 -1.14; Ni 0.00 -1.17 -3.74; Ni 1.27 2.80 -2.46; Ni -1.27 2.80 -2.46"}}, "clean_surface": {"work_function_eV": {"RPBE": 4.68, "r²SCAN+rVV10": 4.78}, "largest_Hirshfeld_moment_of_an_atom_muB": {"RPBE": 0.77, "r²SCAN+rVV10": 0.92}}, "free_atom": {"moment_muB": {"RPBE": 3.0, "r²SCAN+rVV10": 3.0}}, "run_times": ["r²SCAN+rVV10 relaxation of a bulk metal in the DFT code (1 atoms): 9 s on 8 vCPUs (AMD EPYC).", "r²SCAN+rVV10 relaxation of a clean slab (80 atoms): 1,512 s on 16 vCPUs (Intel Xeon 6975P-C).", "RPBE relaxation of a bulk metal in the DFT code (1 atoms): 8 s on 8 vCPUs (AMD EPYC).", "RPBE relaxation of a clean slab, 2 runs (80 atoms): 69 to 337 s each on 16 vCPUs (AMD EPYC).", "search for sites and paths on the learned potential PET-OMat-S v1.0.0 (81 atoms): 202 s on 8 vCPUs (AMD EPYC).", "RPBE single points that steer the search in the DFT code, 7 runs (81 atoms): 86 to 456 s each on 16 vCPUs (AMD EPYC, Intel Xeon, Intel Xeon 6975P-C, Intel Xeon Platinum 8259CL).", "search for sites and paths on the learned potential PET-OMat-S v1.0.0, corrected to the DFT points so far, 4 runs (81 atoms): 172 to 278 s each on 8 vCPUs (AMD EPYC).", "RPBE points that settle a minimum, and its search for lower states, in the DFT code, 5 runs (81 atoms): 269 to 1,259 s each on 16 vCPUs (AMD EPYC, Intel Xeon, Intel Xeon 6975P-C).", "RPBE points that settle a saddle, and its search for lower states, in the DFT code, 4 runs (81 atoms): 787 to 1,461 s each on 16 vCPUs (AMD EPYC 9755, Intel Xeon, Intel Xeon 6975P-C).", "RPBE single point of a clean slab, with the search for lower states, in the DFT code (80 atoms): 314 s on 16 vCPUs (AMD EPYC).", "RPBE states of a free atom in the DFT code (1 atoms): 30 s on 8 vCPUs (AMD EPYC).", "RPBE single points for the adatom's vibrations in the DFT code, 6 runs (81 atoms): 386 to 1,937 s each on 16 vCPUs (AMD EPYC, AMD EPYC 9755, Intel Xeon, Intel Xeon 6975P-C).", "r²SCAN+rVV10 single point of a clean slab, with the search for lower states, in the DFT code (80 atoms): 855 s on 16 vCPUs (Intel Xeon).", "r²SCAN+rVV10 states of a free atom in the DFT code (1 atoms): 152 s on 8 vCPUs (AMD EPYC).", "r²SCAN+rVV10 points that settle a minimum, and its search for lower states, in the DFT code, 3 runs (81 atoms): 734 to 3,045 s each on 16 vCPUs (AMD EPYC, AMD EPYC 9755, Intel Xeon).", "r²SCAN+rVV10 points that settle a saddle, and its search for lower states, in the DFT code, 4 runs (81 atoms): 1,664 to 3,724 s each on 16 vCPUs (AMD EPYC, Intel Xeon, Intel Xeon 6975P-C).", "r²SCAN+rVV10 points that settle a minimum, and its search for lower states, in the DFT code (81 atoms): 88 s on one H100."]}